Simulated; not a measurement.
{"series": "Core levels after adsorption of HfCp(NMe2)3 on bare silicides and aluminides", "what_changes": "the compound", "about": "These values are gathered from the members' own records, and the series may have further members that aren't given here. A pair of members is compared in the methods that have both. The methods disagree on it if two put it in opposite orders, each by more than any stated margin, and it's otherwise too close to tell if one is within that margin. Signs are counted likewise. A percentage is null where the mean size is within the margin. Agreement between methods doesn't show that they're right.", "quantities": [{"quantity": "Hf 4f7/2 binding energy from the Fermi level, in eV", "methods_and_checks": ["Plane-wave PAW DFT in VASP 6.6.1, as the difference of total energies with and without a core hole, corrected on a surface for the hole's periodic images. Each functional takes the same structure, which r²SCAN+rVV10 in our DFT code relaxed, mostly from a learned potential's proposal. Each element's binding energies are tied to one measured line, so the functionals' agreement on their size shows little, and it's their changes between members that test them. The runs have a frozen core, and on our test molecules r²SCAN's 2p shifts of Al, Si, P and S were on average 6 to 7% larger than all-electron PySCF's, by up to 0.6 eV, and some metals' were off by as large a share or more. A small shift whose initial- and final-state parts nearly cancel can be off by a larger one. A member with unlike atoms of an element gives the sort that its note names. Unless the quantity names an element, that atom can be of another element from one member to the next, as the one that binds comes first. Outside metals each face has its own zero, its vacuum level, so a change of binding energy between faces includes that of their potentials, and spectra wouldn't show it as it stands. Members can differ in their site and coverage, and their own records have the known errors."], "members": [{"member": "bare C54-TiSi₂(001)", "note": "4f7/2 of Hf in HfCp(NMe2)3, bonded to H, 3 N and C, and to 2 Si of the surface; its own record has a doubt; its sort is unchecked against measurements", "r²SCAN": 15.27, "RPBE": 15.17, "PBEsol": 15.05}, {"member": "bare CoSi₂(111), ending in a Si–Co–Si trilayer", "note": "4f7/2 of Hf in HfCp(NMe2)3, bonded to 3 N and C, and to 3 Co and Si of the surface; its own record has a doubt; its sort is unchecked against measurements", "r²SCAN": 15.93, "RPBE": 15.81, "PBEsol": 15.73}, {"member": "bare NiSi(010), in the setting Pnma, whose b is the shortest axis", "note": "4f7/2 of Hf in HfCp(NMe2)3, bonded to 3 N and 5 C; its own record has a doubt; its sort is unchecked against measurements", "r²SCAN": 16.19, "RPBE": 16.02, "PBEsol": 15.89}, {"member": "bare NiAl(110)", "note": "4f7/2 of Hf in HfCp(NMe2)3, bonded to 3 N and 5 C, and to Ni of the surface; its sort is unchecked against measurements", "r²SCAN": 16.18, "RPBE": 16.03, "PBEsol": 15.91}, {"member": "bare RuAl(110)", "note": "4f7/2 of Hf in HfCp(NMe2)3, bonded to 3 N and C, and to Ru and Al of the surface; its own record has a doubt; its sort is unchecked against measurements", "r²SCAN": 14.92, "RPBE": 14.83, "PBEsol": 14.72}], "agreement": {"margin": 0.1, "all methods": {"on_each_member's_sign": {"agree": 5, "disagree": 0}, "on_each_pair's_order": {"agree": 9, "disagree": 0, "too_close_to_tell": 1}}, "RPBE against r²SCAN": {"on_each_member's_sign": {"agree": 5, "disagree": 0}, "on_each_pair's_order": {"agree": 9, "disagree": 0, "too_close_to_tell": 1}, "mean_difference": -0.126, "mean_absolute_difference_as_percent_of_the_mean_size": 0.8, "mean_absolute_difference_in_changes_between_members_as_percent_of_their_mean_size": 6.1}, "PBEsol against r²SCAN": {"on_each_member's_sign": {"agree": 5, "disagree": 0}, "on_each_pair's_order": {"agree": 9, "disagree": 0, "too_close_to_tell": 1}, "mean_difference": -0.238, "mean_absolute_difference_as_percent_of_the_mean_size": 1.5, "mean_absolute_difference_in_changes_between_members_as_percent_of_their_mean_size": 7.8}}}, {"quantity": "shift from free HfCp(NMe2)3's Hf bonded to 3 N and 5 C, in eV", "methods_and_checks": ["Plane-wave PAW DFT in VASP 6.6.1, as the difference of total energies with and without a core hole, corrected on a surface for the hole's periodic images. Each functional takes the same structure, which r²SCAN+rVV10 in our DFT code relaxed, mostly from a learned potential's proposal. Each element's binding energies are tied to one measured line, so the functionals' agreement on their size shows little, and it's their changes between members that test them. The runs have a frozen core, and on our test molecules r²SCAN's 2p shifts of Al, Si, P and S were on average 6 to 7% larger than all-electron PySCF's, by up to 0.6 eV, and some metals' were off by as large a share or more. A small shift whose initial- and final-state parts nearly cancel can be off by a larger one. A member with unlike atoms of an element gives the sort that its note names. Unless the quantity names an element, that atom can be of another element from one member to the next, as the one that binds comes first. Outside metals each face has its own zero, its vacuum level, so a change of binding energy between faces includes that of their potentials, and spectra wouldn't show it as it stands. Members can differ in their site and coverage, and their own records have the known errors."], "members": [{"member": "bare C54-TiSi₂(001)", "note": "4f7/2 of Hf in HfCp(NMe2)3, bonded to H, 3 N and C, and to 2 Si of the surface; counted from free HfCp(NMe2)3's Hf bonded to 3 N and 5 C; its own record has a doubt; its sort is unchecked against measurements", "r²SCAN": -1.42, "RPBE": -1.4, "PBEsol": -1.27}, {"member": "bare CoSi₂(111), ending in a Si–Co–Si trilayer", "note": "4f7/2 of Hf in HfCp(NMe2)3, bonded to 3 N and C, and to 3 Co and Si of the surface; counted from free HfCp(NMe2)3's Hf bonded to 3 N and 5 C; its own record has a doubt; its sort is unchecked against measurements", "r²SCAN": 0.77, "RPBE": 0.63, "PBEsol": 0.76}, {"member": "bare NiSi(010), in the setting Pnma, whose b is the shortest axis", "note": "4f7/2 of Hf in HfCp(NMe2)3, bonded to 3 N and 5 C; counted from free HfCp(NMe2)3's Hf bonded to 3 N and 5 C; its own record has a doubt; its sort is unchecked against measurements", "r²SCAN": 0.46, "RPBE": 0.32, "PBEsol": 0.45}, {"member": "bare NiAl(110)", "note": "4f7/2 of Hf in HfCp(NMe2)3, bonded to 3 N and 5 C, and to Ni of the surface; counted from free HfCp(NMe2)3's Hf bonded to 3 N and 5 C; its sort is unchecked against measurements", "r²SCAN": 0.56, "RPBE": 0.41, "PBEsol": 0.55}, {"member": "bare RuAl(110)", "note": "4f7/2 of Hf in HfCp(NMe2)3, bonded to 3 N and C, and to Ru and Al of the surface; counted from free HfCp(NMe2)3's Hf bonded to 3 N and 5 C; its own record has a doubt; its sort is unchecked against measurements", "r²SCAN": -0.78, "RPBE": -0.82, "PBEsol": -0.65}], "agreement": {"margin": 0.1, "all methods": {"on_each_member's_sign": {"agree": 5, "disagree": 0}, "on_each_pair's_order": {"agree": 9, "disagree": 0, "too_close_to_tell": 1}}, "RPBE against r²SCAN": {"on_each_member's_sign": {"agree": 5, "disagree": 0}, "on_each_pair's_order": {"agree": 9, "disagree": 0, "too_close_to_tell": 1}, "mean_difference": -0.09, "mean_absolute_difference_as_percent_of_the_mean_size": 12.3, "mean_absolute_difference_in_changes_between_members_as_percent_of_their_mean_size": 7.7}, "PBEsol against r²SCAN": {"on_each_member's_sign": {"agree": 5, "disagree": 0}, "on_each_pair's_order": {"agree": 9, "disagree": 0, "too_close_to_tell": 1}, "mean_difference": 0.05, "mean_absolute_difference_as_percent_of_the_mean_size": 7.8, "mean_absolute_difference_in_changes_between_members_as_percent_of_their_mean_size": 8.0}}}, {"quantity": "N 1s binding energy from the Fermi level, in eV", "methods_and_checks": ["Plane-wave PAW DFT in VASP 6.6.1, as the difference of total energies with and without a core hole, corrected on a surface for the hole's periodic images. Each functional takes the same structure, which r²SCAN+rVV10 in our DFT code relaxed, mostly from a learned potential's proposal. Each element's binding energies are tied to one measured line, so the functionals' agreement on their size shows little, and it's their changes between members that test them. The runs have a frozen core, and on our test molecules r²SCAN's 2p shifts of Al, Si, P and S were on average 6 to 7% larger than all-electron PySCF's, by up to 0.6 eV, and some metals' were off by as large a share or more. A small shift whose initial- and final-state parts nearly cancel can be off by a larger one. A member with unlike atoms of an element gives the sort that its note names. Unless the quantity names an element, that atom can be of another element from one member to the next, as the one that binds comes first. Outside metals each face has its own zero, its vacuum level, so a change of binding energy between faces includes that of their potentials, and spectra wouldn't show it as it stands. Members can differ in their site and coverage, and their own records have the known errors."], "members": [{"member": "bare C54-TiSi₂(001)", "note": "1s of N in HfCp(NMe2)3, bonded to 2 C and Hf, and to Ti of the surface; its own record has a doubt; its sort is unchecked against measurements", "r²SCAN": 398.58, "RPBE": 398.57, "PBEsol": 398.71}, {"member": "bare CoSi₂(111), ending in a Si–Co–Si trilayer", "note": "1s of N in HfCp(NMe2)3, bonded to 2 C and Hf, and to Si of the surface; its own record has a doubt; its sort is unchecked against measurements", "r²SCAN": 398.93, "RPBE": 398.96, "PBEsol": 399.11}, {"member": "bare NiSi(010), in the setting Pnma, whose b is the shortest axis", "note": "1s of N in HfCp(NMe2)3, bonded to 2 C and Hf, and to Si of the surface; its own record has a doubt; its sort is unchecked against measurements", "r²SCAN": 399.59, "RPBE": 399.56, "PBEsol": 399.7}, {"member": "bare NiAl(110)", "note": "1s of N in HfCp(NMe2)3, bonded to 2 C and Hf, and to Al of the surface; its sort is unchecked against measurements", "r²SCAN": 398.31, "RPBE": 398.33, "PBEsol": 398.48}, {"member": "bare RuAl(110)", "note": "1s of N in HfCp(NMe2)3, bonded to 2 C and Hf, and to Ru of the surface; its own record has a doubt; its sort is unchecked against measurements", "r²SCAN": 398.52, "RPBE": 398.57, "PBEsol": 398.74}], "agreement": {"margin": 0.1, "all methods": {"on_each_member's_sign": {"agree": 5, "disagree": 0}, "on_each_pair's_order": {"agree": 9, "disagree": 0, "too_close_to_tell": 1}}, "RPBE against r²SCAN": {"on_each_member's_sign": {"agree": 5, "disagree": 0}, "on_each_pair's_order": {"agree": 9, "disagree": 0, "too_close_to_tell": 1}, "mean_difference": 0.012, "mean_absolute_difference_as_percent_of_the_mean_size": 0.0, "mean_absolute_difference_in_changes_between_members_as_percent_of_their_mean_size": 6.7}, "PBEsol against r²SCAN": {"on_each_member's_sign": {"agree": 5, "disagree": 0}, "on_each_pair's_order": {"agree": 9, "disagree": 0, "too_close_to_tell": 1}, "mean_difference": 0.162, "mean_absolute_difference_as_percent_of_the_mean_size": 0.0, "mean_absolute_difference_in_changes_between_members_as_percent_of_their_mean_size": 9.1}}}, {"quantity": "shift from free HfCp(NMe2)3's N bonded to 2 C and Hf, in eV", "methods_and_checks": ["Plane-wave PAW DFT in VASP 6.6.1, as the difference of total energies with and without a core hole, corrected on a surface for the hole's periodic images. Each functional takes the same structure, which r²SCAN+rVV10 in our DFT code relaxed, mostly from a learned potential's proposal. Each element's binding energies are tied to one measured line, so the functionals' agreement on their size shows little, and it's their changes between members that test them. The runs have a frozen core, and on our test molecules r²SCAN's 2p shifts of Al, Si, P and S were on average 6 to 7% larger than all-electron PySCF's, by up to 0.6 eV, and some metals' were off by as large a share or more. A small shift whose initial- and final-state parts nearly cancel can be off by a larger one. A member with unlike atoms of an element gives the sort that its note names. Unless the quantity names an element, that atom can be of another element from one member to the next, as the one that binds comes first. Outside metals each face has its own zero, its vacuum level, so a change of binding energy between faces includes that of their potentials, and spectra wouldn't show it as it stands. Members can differ in their site and coverage, and their own records have the known errors."], "members": [{"member": "bare C54-TiSi₂(001)", "note": "1s of N in HfCp(NMe2)3, bonded to 2 C and Hf, and to Ti of the surface; counted from free HfCp(NMe2)3's N bonded to 2 C and Hf (the mean of 3 such atoms, at 402.88 eV in r²SCAN, which lie from 402.71 to 402.98); its own record has a doubt; its sort is unchecked against measurements", "r²SCAN": -0.54, "RPBE": -0.6, "PBEsol": -0.52}, {"member": "bare CoSi₂(111), ending in a Si–Co–Si trilayer", "note": "1s of N in HfCp(NMe2)3, bonded to 2 C and Hf, and to Si of the surface; counted from free HfCp(NMe2)3's N bonded to 2 C and Hf (the mean of 3 such atoms, at 402.88 eV in r²SCAN, which lie from 402.71 to 402.98); its own record has a doubt; its sort is unchecked against measurements", "r²SCAN": 1.35, "RPBE": 1.2, "PBEsol": 1.23}, {"member": "bare NiSi(010), in the setting Pnma, whose b is the shortest axis", "note": "1s of N in HfCp(NMe2)3, bonded to 2 C and Hf, and to Si of the surface; counted from free HfCp(NMe2)3's N bonded to 2 C and Hf (the mean of 3 such atoms, at 402.88 eV in r²SCAN, which lie from 402.71 to 402.98); its own record has a doubt; its sort is unchecked against measurements", "r²SCAN": 1.43, "RPBE": 1.28, "PBEsol": 1.35}, {"member": "bare NiAl(110)", "note": "1s of N in HfCp(NMe2)3, bonded to 2 C and Hf, and to Al of the surface; counted from free HfCp(NMe2)3's N bonded to 2 C and Hf (the mean of 3 such atoms, at 402.88 eV in r²SCAN, which lie from 402.71 to 402.98); its sort is unchecked against measurements", "r²SCAN": 0.26, "RPBE": 0.13, "PBEsol": 0.21}, {"member": "bare RuAl(110)", "note": "1s of N in HfCp(NMe2)3, bonded to 2 C and Hf, and to Ru of the surface; counted from free HfCp(NMe2)3's N bonded to 2 C and Hf (the mean of 3 such atoms, at 402.88 eV in r²SCAN, which lie from 402.71 to 402.98); its own record has a doubt; its sort is unchecked against measurements", "r²SCAN": 0.39, "RPBE": 0.33, "PBEsol": 0.46}], "agreement": {"margin": 0.1, "all methods": {"on_each_member's_sign": {"agree": 5, "disagree": 0}, "on_each_pair's_order": {"agree": 9, "disagree": 0, "too_close_to_tell": 1}}, "RPBE against r²SCAN": {"on_each_member's_sign": {"agree": 5, "disagree": 0}, "on_each_pair's_order": {"agree": 9, "disagree": 0, "too_close_to_tell": 1}, "mean_difference": -0.11, "mean_absolute_difference_as_percent_of_the_mean_size": 13.9, "mean_absolute_difference_in_changes_between_members_as_percent_of_their_mean_size": 5.4}, "PBEsol against r²SCAN": {"on_each_member's_sign": {"agree": 5, "disagree": 0}, "on_each_pair's_order": {"agree": 9, "disagree": 0, "too_close_to_tell": 1}, "mean_difference": -0.032, "mean_absolute_difference_as_percent_of_the_mean_size": 8.6, "mean_absolute_difference_in_changes_between_members_as_percent_of_their_mean_size": 9.5}}}, {"quantity": "C 1s binding energy from the Fermi level, in eV", "methods_and_checks": ["Plane-wave PAW DFT in VASP 6.6.1, as the difference of total energies with and without a core hole, corrected on a surface for the hole's periodic images. Each functional takes the same structure, which r²SCAN+rVV10 in our DFT code relaxed, mostly from a learned potential's proposal. Each element's binding energies are tied to one measured line, so the functionals' agreement on their size shows little, and it's their changes between members that test them. The runs have a frozen core, and on our test molecules r²SCAN's 2p shifts of Al, Si, P and S were on average 6 to 7% larger than all-electron PySCF's, by up to 0.6 eV, and some metals' were off by as large a share or more. A small shift whose initial- and final-state parts nearly cancel can be off by a larger one. A member with unlike atoms of an element gives the sort that its note names. Unless the quantity names an element, that atom can be of another element from one member to the next, as the one that binds comes first. Outside metals each face has its own zero, its vacuum level, so a change of binding energy between faces includes that of their potentials, and spectra wouldn't show it as it stands. Members can differ in their site and coverage, and their own records have the known errors."], "members": [{"member": "bare C54-TiSi₂(001)", "note": "1s of C in HfCp(NMe2)3, bonded to H, 2 C and Hf, and to Ti of the surface; its own record has a doubt; its sort is unchecked against measurements", "r²SCAN": 284.33, "RPBE": 284.33, "PBEsol": 284.49}, {"member": "bare CoSi₂(111), ending in a Si–Co–Si trilayer", "note": "1s of C in HfCp(NMe2)3, bonded to 3 H and N; its own record has a doubt; its sort is unchecked against measurements", "r²SCAN": 285.33, "RPBE": 285.32, "PBEsol": 285.29}, {"member": "bare NiSi(010), in the setting Pnma, whose b is the shortest axis", "note": "1s of C in HfCp(NMe2)3, bonded to 3 H and N; its own record has a doubt; its sort is unchecked against measurements", "r²SCAN": 285.79, "RPBE": 285.77, "PBEsol": 285.73}, {"member": "bare NiAl(110)", "note": "1s of C in HfCp(NMe2)3, bonded to 3 H and N; its sort is unchecked against measurements", "r²SCAN": 285.32, "RPBE": 285.31, "PBEsol": 285.29}, {"member": "bare RuAl(110)", "note": "1s of C in HfCp(NMe2)3, bonded to H and 2 C, and to Ru of the surface; its own record has a doubt; its sort is unchecked against measurements", "r²SCAN": 283.82, "RPBE": 283.89, "PBEsol": 284.02}]}, {"quantity": "shift from free HfCp(NMe2)3's C bonded to H, 2 C and Hf, in eV", "methods_and_checks": ["Plane-wave PAW DFT in VASP 6.6.1, as the difference of total energies with and without a core hole, corrected on a surface for the hole's periodic images. Each functional takes the same structure, which r²SCAN+rVV10 in our DFT code relaxed, mostly from a learned potential's proposal. Each element's binding energies are tied to one measured line, so the functionals' agreement on their size shows little, and it's their changes between members that test them. The runs have a frozen core, and on our test molecules r²SCAN's 2p shifts of Al, Si, P and S were on average 6 to 7% larger than all-electron PySCF's, by up to 0.6 eV, and some metals' were off by as large a share or more. A small shift whose initial- and final-state parts nearly cancel can be off by a larger one. A member with unlike atoms of an element gives the sort that its note names. Unless the quantity names an element, that atom can be of another element from one member to the next, as the one that binds comes first. Outside metals each face has its own zero, its vacuum level, so a change of binding energy between faces includes that of their potentials, and spectra wouldn't show it as it stands. Members can differ in their site and coverage, and their own records have the known errors."], "members": [{"member": "bare C54-TiSi₂(001)", "note": "1s of C in HfCp(NMe2)3, bonded to H, 2 C and Hf, and to Ti of the surface; counted from free HfCp(NMe2)3's C bonded to H, 2 C and Hf; its own record has a doubt; its sort is unchecked against measurements", "r²SCAN": -1.81, "RPBE": -1.81, "PBEsol": -1.62}, {"member": "bare CoSi₂(111), ending in a Si–Co–Si trilayer", "note": "1s of C in HfCp(NMe2)3, bonded to H, 2 C and Hf; counted from free HfCp(NMe2)3's C bonded to H, 2 C and Hf; its own record has a doubt; its sort is unchecked against measurements. With a hole in every cell the work function is under 2 eV, so the species probably draws too many electrons.", "r²SCAN": -0.6, "RPBE": -0.71, "PBEsol": -0.61}, {"member": "bare NiSi(010), in the setting Pnma, whose b is the shortest axis", "note": "1s of C in HfCp(NMe2)3, bonded to H, 2 C and Hf; counted from free HfCp(NMe2)3's C bonded to H, 2 C and Hf; its own record has a doubt; its sort is unchecked against measurements", "r²SCAN": 0.09, "RPBE": -0.07, "PBEsol": 0.04}, {"member": "bare NiAl(110)", "note": "1s of C in HfCp(NMe2)3, bonded to H, 2 C and Hf; counted from free HfCp(NMe2)3's C bonded to H, 2 C and Hf; its own record has a doubt; its sort is unchecked against measurements. With a hole in every cell the work function is under 2 eV, so the species probably draws too many electrons.", "r²SCAN": -0.07, "RPBE": -0.22, "PBEsol": -0.1}, {"member": "bare RuAl(110)", "note": "1s of C in HfCp(NMe2)3, bonded to H and 2 C, and to Ru of the surface; counted from free HfCp(NMe2)3's C bonded to H, 2 C and Hf; its own record has a doubt; its sort is unchecked against measurements", "r²SCAN": -1.37, "RPBE": -1.37, "PBEsol": -1.17}], "agreement": {"margin": 0.1, "all methods": {"on_each_member's_sign": {"agree": 3, "disagree": 0, "too_close_to_tell": 2}, "on_each_pair's_order": {"agree": 10, "disagree": 0}}, "RPBE against r²SCAN": {"on_each_member's_sign": {"agree": 3, "disagree": 0, "too_close_to_tell": 2}, "on_each_pair's_order": {"agree": 10, "disagree": 0}, "mean_difference": -0.084, "mean_absolute_difference_as_percent_of_the_mean_size": 10.7, "mean_absolute_difference_in_changes_between_members_as_percent_of_their_mean_size": 9.2}, "PBEsol against r²SCAN": {"on_each_member's_sign": {"agree": 3, "disagree": 0, "too_close_to_tell": 2}, "on_each_pair's_order": {"agree": 10, "disagree": 0}, "mean_difference": 0.06, "mean_absolute_difference_as_percent_of_the_mean_size": 12.2, "mean_absolute_difference_in_changes_between_members_as_percent_of_their_mean_size": 14.1}}}, {"quantity": "shift from free HfCp(NMe2)3's C bonded to 3 H and N, in eV", "methods_and_checks": ["Plane-wave PAW DFT in VASP 6.6.1, as the difference of total energies with and without a core hole, corrected on a surface for the hole's periodic images. Each functional takes the same structure, which r²SCAN+rVV10 in our DFT code relaxed, mostly from a learned potential's proposal. Each element's binding energies are tied to one measured line, so the functionals' agreement on their size shows little, and it's their changes between members that test them. The runs have a frozen core, and on our test molecules r²SCAN's 2p shifts of Al, Si, P and S were on average 6 to 7% larger than all-electron PySCF's, by up to 0.6 eV, and some metals' were off by as large a share or more. A small shift whose initial- and final-state parts nearly cancel can be off by a larger one. A member with unlike atoms of an element gives the sort that its note names. Unless the quantity names an element, that atom can be of another element from one member to the next, as the one that binds comes first. Outside metals each face has its own zero, its vacuum level, so a change of binding energy between faces includes that of their potentials, and spectra wouldn't show it as it stands. Members can differ in their site and coverage, and their own records have the known errors."], "members": [{"member": "bare C54-TiSi₂(001)", "note": "1s of C in HfCp(NMe2)3, bonded to 3 H and N; counted from free HfCp(NMe2)3's C bonded to 3 H and N; its own record has a doubt; its sort is unchecked against measurements", "r²SCAN": -1.29, "RPBE": -1.36, "PBEsol": -1.28}, {"member": "bare CoSi₂(111), ending in a Si–Co–Si trilayer", "note": "1s of C in HfCp(NMe2)3, bonded to 3 H and N; counted from free HfCp(NMe2)3's C bonded to 3 H and N; its own record has a doubt; its sort is unchecked against measurements", "r²SCAN": -0.14, "RPBE": -0.29}, {"member": "bare NiSi(010), in the setting Pnma, whose b is the shortest axis", "note": "1s of C in HfCp(NMe2)3, bonded to 3 H and N; counted from free HfCp(NMe2)3's C bonded to 3 H and N; its own record has a doubt; its sort is unchecked against measurements", "RPBE": -0.36, "PBEsol": -0.27}, {"member": "bare NiAl(110)", "note": "1s of C in HfCp(NMe2)3, bonded to 3 H and N; counted from free HfCp(NMe2)3's C bonded to 3 H and N; its sort is unchecked against measurements", "r²SCAN": -0.6, "RPBE": -0.74, "PBEsol": -0.63}, {"member": "bare RuAl(110)", "note": "1s of C in HfCp(NMe2)3, bonded to 3 H and N; counted from free HfCp(NMe2)3's C bonded to 3 H and N; its own record has a doubt; its sort is unchecked against measurements", "r²SCAN": -0.52, "RPBE": -0.63, "PBEsol": -0.49}]}, {"quantity": "shift from the substrate's own line, of a surface atom that the species has changed, in eV", "methods_and_checks": ["Plane-wave PAW DFT in VASP 6.6.1, as the difference of total energies with and without a core hole, corrected on a surface for the hole's periodic images. Each functional takes the same structure, which r²SCAN+rVV10 in our DFT code relaxed, mostly from a learned potential's proposal. Each element's binding energies are tied to one measured line, so the functionals' agreement on their size shows little, and it's their changes between members that test them. The runs have a frozen core, and on our test molecules r²SCAN's 2p shifts of Al, Si, P and S were on average 6 to 7% larger than all-electron PySCF's, by up to 0.6 eV, and some metals' were off by as large a share or more. A small shift whose initial- and final-state parts nearly cancel can be off by a larger one. A member with unlike atoms of an element gives the sort that its note names. Unless the quantity names an element, that atom can be of another element from one member to the next, as the one that binds comes first. Outside metals each face has its own zero, its vacuum level, so a change of binding energy between faces includes that of their potentials, and spectra wouldn't show it as it stands. Members can differ in their site and coverage, and their own records have the known errors."], "members": [{"member": "bare C54-TiSi₂(001)", "note": "2p3/2 of surface Ti bonded to 8 Si, and to N of the species; its own record has a doubt; its sort is unchecked against measurements", "r²SCAN": 0.75, "RPBE": 0.68, "PBEsol": 0.68}, {"member": "bare CoSi₂(111), ending in a Si–Co–Si trilayer", "note": "2p3/2 of surface Si bonded to 3 Co and 2 Si, and to N of the species; its own record has a doubt; its sort is unchecked against measurements", "r²SCAN": 0.0, "RPBE": -0.02, "PBEsol": -0.03}, {"member": "bare NiSi(010), in the setting Pnma, whose b is the shortest axis", "note": "2p3/2 of surface Ni bonded to 4 Si, and to N of the species; its own record has a doubt; its sort is unchecked against measurements", "r²SCAN": -0.68, "RPBE": -0.67, "PBEsol": -0.65}, {"member": "bare NiAl(110)", "note": "2p3/2 of surface Ni bonded to 6 Al and 4 Ni, and to Hf of the species; its sort is unchecked against measurements", "r²SCAN": -0.1, "RPBE": -0.13, "PBEsol": -0.15}, {"member": "bare RuAl(110)", "note": "3d5/2 of surface Ru bonded to 6 Al and 4 Ru, and to 2 C of the species; its own record has a doubt; its sort is unchecked against measurements", "r²SCAN": 0.25, "PBEsol": 0.23}]}]}